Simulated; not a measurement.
{"formula": "Cs2Ni2PuS4", "space_group": "C2/m", "property": "band gap", "method": {"name": "HSE06, without phonons or spin–orbit coupling", "program": "dft"}, "notes": ["HSE06 exaggerates a metal's splitting of the spins, and can make a half-metal of one that really has no such gap, or no moments.", "The calculation keeps the crystal's symmetry, so it could miss a gap that needs orbitals or charges to order, or atoms to pair.", "The remaining notes are on the crystal's structure and ground state.", "A partly filled 5f shell has several states in r²SCAN, and a calculation can end in one that is up to 0.1 eV per atom above the lowest, with another gap and another ranking of the magnetic orders. In our tests, r²SCAN's volumes for metals with moments on plutonium ran from 6% too small to 10% too large.", "The ground state's moments on plutonium are the spins alone, without the orbital moments that spin–orbit coupling brings. The real moments on plutonium, and their order, may be quite different, and in many such metals they vanish.", "DFT can miss strong correlation in the 5f bands of plutonium, so the real states at the Fermi level may be quite different.", "r²SCAN can give a metal moments that are too large, or that the real one lacks, and can choose the wrong order."], "caution": "Some of these results are doubtful; see the notes after them.", "structure": {"cell": {"a": 14.686, "b": 3.992, "c": 8.094, "beta": 108.54}, "sites": [["Cs", "4i", 0.1375, 0, 0.5539], ["Ni", "4i", 0.3165, 0, 0.0152], ["Pu", "2a", 0, 0, 0], ["S", "4i", 0.1975, 0, 0.1403], ["S", "4i", 0.4703, 0, 0.2128]], "relaxed_in": "r²SCAN", "starting_structure": "a calculated one from the Alexandria database"}, "values": {"band_gap_eV": 0.0, "gap_of_one_spin_eV": 3.08}, "ground_state": {"method": "r²SCAN", "program": "dft", "energy_above_hull_meV_per_atom": 39, "band_gap_eV": 0.0, "band_gap_with_spin_orbit_eV": 0.0, "magnetic_order": "ferrimagnetic", "kind_of_order_is_decided_in_this_method": false}, "notes_on_the_results": {"notes": ["It is a half-metal in HSE06: the minority spin has a gap of 3.08 eV, with the Fermi level about 0.9 eV above the gap's lower edge.", "HSE06's state is the lower of two that were found with the d or f orbitals filled differently, by 1 meV per atom.", "In r²SCAN it is a half-metal too.", "The remaining notes are on the crystal's structure and ground state.", "The magnetic order is undecided, since the lowest states are too close to rank with confidence.", "Spin–orbit coupling takes the ground state's density of states at the Fermi level from 0.34 to 0.49 per eV per atom."], "on_the_method": {"known_error": "In our tests HSE06 and r²SCAN disagreed on which magnets are half-metals, as on Co₂MnSi and Co₂FeSi, and we have no test of one spin's gap against measurement."}}, "run_times": {"this_property": ["HSE06 single point with band energies, 2 runs (9 atoms, 80 k-points, bands at 9 k-points, spin-polarised): 12 to 15 min each on 16 vCPUs.", "PBEsol+U single point, 7 runs (9 atoms, 12 k-points, spin-polarised): 10 to 27 s each on 4 vCPUs, summing to 2.0 min.", "PBEsol+U search for the lowest filling of the orbitals (9 atoms, 12 k-points, spin-polarised, light settings): 54 s on 4 vCPUs (Intel Xeon).", "HSE06 single point with band energies, with its SCF unconverged, 4 runs (9 atoms, 80 k-points, bands at 9 k-points, spin-polarised): 91 s to 4.1 min each on 16 vCPUs, summing to 10 min.", "Together these used 10 vCPU-hours."]}}